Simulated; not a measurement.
{"formula": "LaCuOSe", "space_group": "P4/nmm", "property": "relaxed structure and ground state", "method": {"name": "SCAN", "program": "VASP 6.6.1", "in_general": "The crystal is relaxed with density functional theory in VASP, a plane-wave PAW code, using SCAN, a meta-GGA functional, with spin. DFT starts from a learned potential's guess (PET-MAD or PET-OMat) where that lies near the starting structure, and from the starting structure too where the guess goes far. A few collinear magnetic orders are tried wherever a moment survives, and the relaxation keeps the starting symmetry unless such an order lowers it. All this is at 0 K, for perfectly ordered crystals, without zero-point energy, spin–orbit coupling, a Hubbard U or long-range dispersion forces. VASP gives the energies, forces and stresses, and our own optimiser moves the atoms and the cell, with the stress corrected for the finite cutoff."}, "structure": {"origin_choice": 2, "cell": {"a": 4.042, "c": 8.797}, "sites": [["La", "2c", 0.25, 0.25, 0.3597], ["Cu", "2a", 0.75, 0.25, 0], ["O", "2b", 0.75, 0.25, 0.5], ["Se", "2c", 0.25, 0.25, 0.8338]], "relaxed_in": "SCAN", "starting_structure": "a measured one from the Crystallography Open Database", "before_relaxation": {"space_group": "P4/nmm", "origin_choice": 2, "cell": {"a": 4.067, "c": 8.798}, "sites": [["La", "2c", 0.25, 0.25, 0.3602], ["Cu", "2a", 0.75, 0.25, 0], ["O", "2b", 0.75, 0.25, 0.5], ["Se", "2c", 0.25, 0.25, 0.8302]]}}, "values": {"volume_Å3_per_atom": 17.96, "density_g_per_cm3": 6.87, "formation_energy_eV_per_atom": -2.224, "band_gap_eV": 1.82, "least_direct_gap_eV": 1.82, "magnetic_order": "none"}, "measured": ["Measured at an unlisted temperature: a = 4.067 Å and c = 8.798 Å (Ueda and Hosono, Thin Solid Films 411, 115, 2002; COD 1532344). The relaxed volume is 1.2% smaller. In the measured cell, the relaxed fractional coordinates put every atom within 0.04 Å of its measured place."], "notes_on_the_results": {"notes": ["Relaxed LaCuOSe: space group P4/nmm, 8 atoms in the primitive cell, 17.96 Å³ per atom, 6.87 g/cm³", "Neighbours: La has 4 O at 2.37 Å and 4 Se at 3.33 Å. Cu has 4 Se at 2.49 Å and 4 Cu at 2.86 Å [CuSe₄ tetrahedron]. O has 4 La at 2.37 Å. Se has 4 Cu at 2.49 Å and 4 La at 3.33 Å. The shortest La–Cu distance is 3.75 Å and La–La 3.78 Å.", "Formation energy: −2.224 eV per atom, from double hcp La (space group P6_3/mmc), fcc Cu (space group Fm-3m), O₂ molecules and trigonal Se (space group P3_121).", "Magnetism: no moments survive from a start with parallel spins.", "Band gap (SCAN): 1.82 eV, direct, at Γ."]}, "run_times": {"this_calculation": ["VASP, SCAN single point, 2 runs (8 atoms): 2.1 min (32 k-points, spin-polarised, light settings) and 3.0 min (128 k-points) on 4 vCPUs (AMD EPYC).", "The learned potential PET-OMat, finite-difference Hessian to precondition DFT's relaxation (8 atoms): 22 s on 4 vCPUs (AMD EPYC).", "VASP, SCAN relaxation (8 atoms, 32 k-points, 3 steps): 2.6 min on 16 vCPUs (Intel Xeon).", "VASP, SCAN single point with band energies (8 atoms, 64 k-points, bands at 66 k-points): 5.5 min on 4 vCPUs (AMD EPYC).", "Together these used 85 vCPU-minutes."]}}